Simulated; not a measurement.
{"formula": "Ga3AlO6", "space_group": "R-3", "property": "point defect", "of": {"defect": "interstitial H"}, "method": {"name": "DD-RSH-CAM supercell at one k-point, with the atoms relaxed from where r²SCAN left them after a search in PBEsol, and corrected for its size, with r²SCAN's changes of energy in a larger supercell of 220 atoms", "program": "VASP 6.6.1, with our DFT code for the band gap and the permittivities, and pydefect 0.10.1 for the correction", "known_error": "Hydrogen's levels were 0.13 eV from measured ones on average in eight semiconductors, though in wide gaps it came out deep where a shallow state is also seen; those tests had no larger supercell and no relaxation in the hybrid."}, "notes": ["Charges from +1 to −1 were calculated, in a supercell of 80 atoms whose images lie 9.9 Å apart. There, at one mean-value k-point, away from Γ, VASP relaxed 20 defect structures with PBEsol, and then, with r²SCAN, the best at each charge that the defect held. A relaxation stops, often at its first step in the second functional, once it is predicted to gain under 4 meV more in the first or 8 meV in the second, and that gain is counted. One that runs out of steps may have up to 50 meV left. The size correction (after Kumagai and Oba) uses a static permittivity of 11.5 to 16.3 by axis.", "Only its likeliest places were calculated, so a lower one may have been missed. Only the nearest neighbours are listed, so longer bonds may be left out.", "In our tests on nine oxides of Zn, Cd or main-group metals, DD-RSH-CAM's gap was always wider than the measured one, by 0.7 eV on average. So this gap may be too wide, and levels may lie nearer one edge or both than is given.", "The remaining notes are on the crystal's structure and ground state.", "The gap in r²SCAN is typically 20 to 30% too narrow, by our tests."], "values": {"host_band_gap_eV": 6.76, "stable_charges": [1, -1], "transition_levels": [{"charges": "+1/-1", "above_valence_band_eV": 6.12, "below_conduction_band_eV": 0.64}]}, "structure": {"cell": {"a": 4.929, "c": 26.675}, "sites": [["Ga", "6c", 0, 0, 0.0737], ["Ga", "6c", 0, 0, 0.1784], ["Ga", "6c", 0, 0, 0.3213], ["Al", "6c", 0, 0, 0.4258], ["O", "18f", 0.001, 0.2994, 0.3759], ["O", "18f", 0.0109, 0.6955, 0.1246]], "relaxed_in": "r²SCAN", "starting_structure": "an ordered model of a disordered alloy, made by putting other elements into a structure from the Materials Project or the Crystallography Open Database and relaxing it with the learned potential PET-OMat"}, "ground_state": {"method": "r²SCAN", "program": "our DFT code", "energy_above_hull_meV_per_atom": 21, "magnetic_order": "none"}, "notes_on_the_results": {"notes": ["VASP then relaxed the perfect cell and three of the defect's structures in DD-RSH-CAM, on the same lattice. The perfect cell's atoms moved by up to 0.01 Å, which gained 0.02 eV, and the defect's structures were given the same moves beforehand. The valence-band top is the perfect cell's highest level, moved by r²SCAN's step from its k-point to the true top. The gap of 6.76 eV is DD-RSH-CAM's by our DFT code on r²SCAN's structure, plus the 0.03 eV by which relaxing widened it at the cell's k-point. DD-RSH-CAM's share of exact exchange falls from 100% at short range to 27% at long range, which is the inverse of the crystal's electronic permittivity, and is half way between at 0.3 Å.", "With r²SCAN, VASP also relaxed the states that are stable or nearly so in a larger supercell, of 220 atoms whose images lie 13.0 Å apart, and corrected them likewise. That changed their energies by +0.02 eV at +1, −0.01 eV at 0 and −0.01 eV at −1. DD-RSH-CAM wasn't run in that cell, and its energies at those charges are given the same changes.", "As the Fermi level rises through the gap, the defect's charge goes from +1 to −1. (+1/−1) lies 6.12 eV above the valence-band top and 0.64 eV below the conduction-band bottom. It takes more than one electron at once (negative U), and there the charge 0 lies 0.62 eV higher by a hydrogen-like estimate.", "Counting from the valence-band top, the study from r²SCAN's energies, in HSE06's gap of 5.3 eV, has (+1/−1) at 4.89 eV. That puts (+1/−1) 0.39 eV below HSE06's conduction-band bottom.", "At a charge of +1, it has 1 O at 0.98 Å. At a charge of −1, it has 2 Ga at 1.73 Å.", "The defect's own relaxation in DD-RSH-CAM gained 0.03 eV at +1, 0.01 eV at 0 and 0.01 eV at −1.", "From H₂ gas at 1000 K and 1 bar, whatever else that would form, H⁺ costs −3.19 eV with the Fermi level at the valence-band top."]}, "run_times": {"this_property": ["Our DFT code, r²SCAN DFPT permittivity and Born charges with their ground state (20 atoms, 50 k-points, further k-points of its own for the field's response): 14 s on 16 vCPUs (AMD EPYC).", "Our DFT code, RPA@r²SCAN dielectric matrix at one q-point with its ground state (20 atoms, 4 k-points, 780 empty bands, 150 eV screening cutoff): 12 s on 16 vCPUs (AMD EPYC).", "Our DFT code, DD-RSH-CAM single point (20 atoms, 32 k-points): 28 s on 16 vCPUs (AMD EPYC).", "Our DFT code, DD-RSH-CAM's screened stand-in single point with band energies (20 atoms, 32 k-points, bands at 2 k-points): 45 s on 16 vCPUs (AMD EPYC).", "Our DFT code, r²SCAN single point (20 atoms, 50 k-points): 4 s on 4 vCPUs (AMD EPYC).", "Our DFT code, HSE06 single point with band energies (20 atoms, 32 k-points, bands at 2 k-points): 32 s on 16 vCPUs (AMD EPYC).", "Our DFT code, r²SCAN single point with band energies (20 atoms, 108 k-points, bands at 4 k-points): 10 s on 4 vCPUs (AMD EPYC).", "Our DFT code, r²SCAN DFPT Γ-point phonons, permittivity and Born charges with their ground state (20 atoms, 50 k-points, further k-points of its own for the field's response): 22 s on 16 vCPUs (AMD EPYC).", "pydefect, finite-size charge corrections, 27 runs: 2 to 3 s each on 4 vCPUs, summing to 61 s.", "Its runs, timed or not, include those on the perfect crystal, and the semilocal search for the defect's structures."]}}